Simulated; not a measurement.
{"formula": "TeBr4", "space_group": "C2/c", "property": "spin–orbit splittings at the band edges", "method": {"name": "r²SCAN with spin–orbit coupling", "program": "dft", "known_error": "In our tests on 11 semiconductors with no atom heavier than tellurium, r²SCAN's split-off energies were typically 5% under the measured ones (in Carrier and Wei, arXiv:cond-mat/0403409), while its gaps are usually too narrow, and its spin splittings have had only one test against measurement (Sakano et al., arXiv:1205.3005)."}, "notes": ["The bands, and so the gap, were made self-consistent with spin–orbit coupling, with no atom moved.", "The crystal has an inversion, which with time reversal keeps every level twofold, so no band's spins are split.", "Coordinates of k are in the reciprocal axes of the conventional cell.", "The remaining notes are on the crystal's structure and ground state.", "The gap of a halide in r²SCAN+rVV10 is typically 25 to 35% too narrow, by our tests.", "With spin–orbit coupling a gap in r²SCAN+rVV10 is usually too narrow, so it needn't be nearer the real one than the gap without."], "values": {"r²SCAN_gap_without_the_coupling_eV": 2.44, "r²SCAN_gap_with_the_coupling_eV": 2.18, "valence_top_at": "near k = (0, 0.5, 0)", "conduction_bottom_at": "Γ", "valence_spin_splitting_meV": 0, "valence_spin_splitting_coefficient_α_eV_Å": 0, "conduction_spin_splitting_meV": 0, "conduction_spin_splitting_coefficient_α_eV_Å": 0}, "structure": {"cell": {"a": 12.484, "b": 7.832, "c": 6.833, "beta": 90.17}, "sites": [["Te", "4e", 0, 0.1582, 0.25], ["Br", "8f", 0.1242, 0.3733, 0.096], ["Br", "8f", 0.1295, 0.1308, 0.5726]], "relaxed_in": "r²SCAN+rVV10", "starting_structure": "a calculated one from the Open Quantum Materials Database"}, "ground_state": {"method": "r²SCAN+rVV10", "program": "dft", "energy_above_hull_meV_per_atom": 0, "magnetic_order": "none"}, "notes_on_the_results": {"notes": ["Without the coupling, neither edge is a threefold level that lies clear of the other bands, so no split-off energy is given."]}, "run_times": {"this_property": ["r²SCAN single point, 2 runs (10 atoms): 4 s (30 k-points) and 9 s (135 k-points) on 4 vCPUs (AMD EPYC).", "r²SCAN single point with band energies (10 atoms, 30 k-points, bands at 68 k-points): 7 s on 16 vCPUs (AMD EPYC).", "r²SCAN single point with band energies (10 atoms, 30 k-points, bands at 23 k-points): 8 s on 4 vCPUs (AMD EPYC).", "r²SCAN+SOC single point with band energies (10 atoms, 30 k-points, with a search for the band edges over many further k-points): 12 s on 16 vCPUs (AMD EPYC).", "Together these used 6.5 vCPU-minutes."]}}